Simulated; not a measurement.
{"formula": "K3TcO5", "space_group": "P3_121", "property": "electric field gradients and quadrupole couplings", "method": {"name": "r²SCAN", "program": "dft", "known_error": "In our tests on 74 crystals, 83 quadrupole couplings of various elements lay typically 10% from the measured ones, and within 25% four times in five, though small ones can be far off."}, "notes": ["The gradients are for atoms at rest. Vzz is the tensor's principal value of largest size. A coupling is the size of eQVzz/h, for the isotope's tabulated quadrupole moment Q (Stone, IAEA, INDC(NDS)-0833, 2021). A site's number counts its element's sites in the structure's order.", "The remaining notes are on the crystal's structure and ground state.", "The gap in r²SCAN is typically 20 to 30% too narrow, by our tests."], "caution": "Some of these results are doubtful; see the notes after them.", "values": {"sites": {"K1": {"Vzz_1e21_V_per_m2": 3.7, "asymmetry": 0.42, "Vzz_axis": "at 82° to its shortest bond (to O)", "isotope": "39K", "quadrupole_coupling_size_MHz": 5.4, "highest_NQR_line_MHz": 2.78}, "K2": {"Vzz_1e21_V_per_m2": 1.35, "asymmetry": 0.44, "Vzz_axis": "at right angles to c", "isotope": "39K", "quadrupole_coupling_size_MHz": 1.97, "highest_NQR_line_MHz": 1.02}, "Tc": {"Vzz_1e21_V_per_m2": -18.7, "asymmetry": 0.01, "isotope": "99Tc", "quadrupole_coupling_size_MHz": 58.2, "highest_NQR_line_MHz": 9.71}, "O1": {"Vzz_1e21_V_per_m2": 6.6, "asymmetry": 0.81, "isotope": "17O", "quadrupole_coupling_size_MHz": 4.08, "highest_NQR_line_MHz": 1.11}, "O2": {"Vzz_1e21_V_per_m2": 6.98, "asymmetry": 0.82, "isotope": "17O", "quadrupole_coupling_size_MHz": 4.32, "highest_NQR_line_MHz": 1.18}, "O3": {"Vzz_1e21_V_per_m2": -1.51, "asymmetry": 0.19, "isotope": "17O", "quadrupole_coupling_size_MHz": 0.937, "highest_NQR_line_MHz": 0.279}}}, "structure": {"cell": {"a": 6.067, "c": 14.487}, "sites": [["K", "3a", 0.2798, 0, "1/3"], ["K", "6c", 0.0779, 0.3707, 0.917], ["Tc", "3b", 0.3827, 0, "5/6"], ["O", "3b", 0.6768, 0, "5/6"], ["O", "6c", 0.1591, 0.8466, 0.9243], ["O", "6c", 0.2281, 0.7012, 0.767]], "relaxed_in": "r²SCAN", "starting_structure": "a guess, made by putting other elements into another crystal's structure, and relaxing or resizing it with learned potentials"}, "ground_state": {"method": "r²SCAN", "program": "dft", "energy_above_hull_meV_per_atom": 0, "magnetic_order": "none"}, "notes_on_the_results": {"notes": ["Where the asymmetry is near 1, Vzz's sign and axis say little."]}, "run_times": {"this_property": ["r²SCAN single point with electric field gradients (27 atoms, 108 k-points): 19 s on 16 vCPUs (Intel Xeon)."]}}